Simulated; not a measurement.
{"formula": "SrTaS3", "space_group": "Pnma", "property": "relaxed structure and formation energy", "method": {"name": "r²SCAN", "program": "dft", "known_error": "On compounds other than oxides and halides in our tests, it missed measured formation enthalpies by 0.06 eV per atom and volumes by 1.6% on average. Its competing phases and elements may have used any of our builds. Put on one zero, their energies agreed within 0.13 meV per atom in nine of ten, but about one magnetic run in fifty ended in another state."}, "notes": ["A learned potential took the relaxation's first steps, and DFT finished it. No distortion of lower symmetry was looked for, except any that an order of spins or orbitals brings, so the crystal may be unstable against one.", "The values with spin–orbit coupling rest on a further run, with no atom moved and the spins started along c. All the others leave it out.", "The hull is built from a list of measured and predicted phases of these elements, in the same method. Most of those were relaxed by a learned potential and then loosely by DFT, which in a few left the potential's cell as it was.", "In our tests the cohesive energies of 22 transition metals missed by 0.4 eV per atom on average, and a compound carries its elements' errors in proportion.", "The states at the Fermi level are averaged over about 0.1 eV.", "A label such as S1 counts that element's sites, in the structure's order.", "The formation energy is relative to fcc Sr (ferromagnetic in r²SCAN, unlike the real metal; the moments lower that metal by about 8 meV per Sr atom), bcc Ta and orthorhombic S₈.", "r²SCAN can give a metal moments that are too large, or that the real one lacks, and can choose the wrong order."], "structure": {"cell": {"a": 8.369, "b": 3.661, "c": 13.865}, "sites": [["Sr", "4c", 0.0672, 0.25, 0.1724], ["Ta", "4c", 0.3457, 0.25, 0.9451], ["S", "4c", 0.2156, 0.25, 0.7905], ["S", "4c", 0.3317, 0.25, 0.5059], ["S", "4c", 0.4694, 0.25, 0.1085]], "relaxed_in": "r²SCAN", "before_relaxation": {"source": "a calculated one from the Alexandria database", "space_group": "Pnma", "cell": {"a": 8.388, "b": 3.653, "c": 13.923}, "sites": [["Sr", "4c", 0.0653, 0.25, 0.1719], ["Ta", "4c", 0.3478, 0.25, 0.9456], ["S", "4c", 0.2182, 0.25, 0.7905], ["S", "4c", 0.3325, 0.25, 0.5055], ["S", "4c", 0.4663, 0.25, 0.1097]]}}, "values": {"formation_energy_eV_per_atom": -1.635, "energy_above_hull_meV_per_atom": 104, "cohesive_energy_eV_per_atom": 5.36, "band_gap_eV": 0.0, "states_at_fermi_level_per_eV_per_atom": 0.19, "unenhanced_sommerfeld_coefficient_mJ_per_K2_per_mol_of_atoms": 0.44, "density_g_per_cm3": 5.7, "volume_Å3_per_atom": 21.24, "magnetic_order": "antiferromagnetic", "kind_of_order_is_decided_in_this_method": true, "net_moment_μB_per_formula_unit": 0.0, "formation_energy_with_spin_orbit_eV_per_atom": -1.633, "band_gap_with_spin_orbit_eV": 0.0, "states_at_fermi_level_with_spin_orbit_per_eV_per_atom": 0.2, "dimensions_of_bonding": 3, "is_polar": false, "nearest_neighbours_Å": {"Ta–S": 2.4, "Sr–S": 3.04}, "neighbours": {"Sr": "9 S at 3.04 to 3.48 Å", "Ta": "6 S at 2.40 to 2.51 Å [TaS₆ octahedron, angles 86 to 94°]", "S1": "1 Ta at 2.40 Å and 4 Sr (2 at 3.04 and 2 at 3.06 Å)", "S2": "2 Ta at 2.50 Å (94° apart) and 3 Sr (2 at 3.07 and 1 at 3.16 Å)", "S3": "3 Ta (1 at 2.49 and 2 at 2.51 Å) and 2 Sr at 3.15 and 3.48 Å"}, "shortest_distances_of_other_pairs_Å": {"Ta–Ta": 3.51, "Sr–Sr": 3.66, "Sr–Ta": 3.92}, "lowest_mixture_of_other_formulas": [{"formula": "Sr17Ta10S42", "space_group": "P1", "share_of_atoms": 0.552, "formation_energy_eV_per_atom": -1.809, "structure_is_from": "the Materials Project"}, {"formula": "SrTa3S6", "space_group": "R32", "share_of_atoms": 0.4, "formation_energy_eV_per_atom": -1.555, "structure_is_from": "our own calculations"}, {"formula": "SrS", "space_group": "Fm-3m", "share_of_atoms": 0.048, "formation_energy_eV_per_atom": -2.464, "structure_is_from": "the Materials Project"}], "energy_above_that_mixture_meV_per_atom": 104}, "notes_on_the_results": {"notes": ["Through its 9 S, Sr shares faces with 4 Sr and 1 Ta, edges with 2 Sr and 4 Ta, and corners with 4 Sr and 5 Ta. Through its 6 S, Ta shares a face with 1 Sr, edges with 4 Sr and 4 Ta, and corners with 5 Sr.", "Another structure of this formula, one built by analogy with a form of BaTaS₃, in space group P6_3/mmc, lies 31 meV per atom above the crystal.", "Its electrons could fill whole bands, but these overlap the next by at least 0.75 eV."]}, "run_times": {"relaxation_and_ground_state": ["The learned potential PET-MAD, first guess at the structure, which DFT may not use (20 atoms): 18 s on 4 vCPUs (AMD EPYC).", "r²SCAN single point, 2 runs (20 atoms): 23 s (30 k-points, spin-polarised) and 41 s (84 k-points, light settings) on 4 vCPUs.", "r²SCAN single point, 14 runs (spin-polarised): from 6 s (20 atoms, 84 k-points, light settings) to 68 s (20 atoms, 210 k-points) on 16 vCPUs, summing to 6.4 min.", "r²SCAN relaxation (20 atoms, 96 k-points, spin-polarised, 6 steps): 26 s on 16 vCPUs (AMD EPYC).", "r²SCAN single point with band energies, 3 runs (20 atoms, 210 k-points, spin-polarised): from 28 s (bands at 45 k-points) to 57 s (bands at 178 k-points) on 16 vCPUs, summing to 1.9 min.", "r²SCAN single point with density of states (20 atoms, 64 k-points, 512-point k-mesh for the density of states, spin-polarised): 27 s on 16 vCPUs (AMD EPYC).", "r²SCAN+SOC single point with density of states (20 atoms, 64 k-points, 512-point k-mesh for the density of states): 2.2 min on 16 vCPUs (Intel Xeon).", "Together these used 3.1 vCPU-hours."]}}